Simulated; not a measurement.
{"formula": "HgCrNpO6", "space_group": "C2/c", "property": "magnetic ground state among collinear orders", "method": {"name": "r²SCAN", "program": "dft", "known_error": "On compounds of Ce, Yb and the actinides in our tests, it told rightly whether a magnet has a net moment or is an antiferromagnet in 29 of 41, and gave moments to 30 of 43 that have no magnetic order."}, "notes": ["The moments are spins alone, and a site's is that within a sphere whose radius is about 0.4 of its atom's shortest bond.", "A label such as O2 counts that element's sites, in the structure's order.", "The values with spin–orbit coupling rest on a further run, with no atom moved and the spins started along c. All the others leave it out. A small change in an actinide's spin doesn't show that the coupling matters little.", "A partly filled 5f shell has several states in r²SCAN, and a calculation can end in one that is up to 0.1 eV per atom above the lowest, with another gap and another ranking of the magnetic orders. An order of the 5f electrons can distort a crystal far more here than it really does: in our tests it strained a cubic one by 3.5%.", "The moments on neptunium are the spins alone, without the orbital moment, which opposes the spin and is usually as large or larger. The real moments on neptunium, and their order, may be quite different, or they may vanish.", "r²SCAN puts the filled 5f levels of neptunium too high and the empty ones too low, so the real gap may be much wider than r²SCAN's, as it was by 1.5 to 2 eV in our tests of three dioxides."], "caution": "Some of these results are doubtful; see the notes after them.", "structure": {"cell": {"a": 5.548, "b": 8.896, "c": 9.999, "beta": 91.24}, "sites": [["Hg", "4a", 0, 0, 0], ["Cr", "4e", 0, 0.2842, 0.25], ["Np", "4e", 0, 0.6272, 0.25], ["O", "8f", 0.1203, 0.4533, 0.1468], ["O", "8f", 0.1454, 0.1499, 0.1381], ["O", "8f", 0.1888, 0.2219, 0.6507]], "relaxed_in": "r²SCAN", "starting_structure": "a calculated one from the Alexandria database"}, "values": {"magnetic_order": "ferromagnetic", "kind_of_order_is_decided_in_this_method": false, "net_moment_μB_per_formula_unit": 3.0, "magnetisation_T": 0.28, "site_moments_μB": {"Cr": 1.61, "Np": 1.03, "O2": -0.06, "O3": -0.04, "O1": -0.06}, "with_spin_orbit": {"sizes_of_spin_moments_μB": {"Cr": 1.62, "Np": 0.95}, "net_spin_moment_μB_per_formula_unit": 2.93}, "without_it_on_the_same_k_points": {"sizes_of_spin_moments_μB": {"Cr": 1.61, "Np": 1.03}, "net_spin_moment_μB_per_formula_unit": 3.0}}, "ground_state": {"method": "r²SCAN", "program": "dft", "energy_above_hull_meV_per_atom": 76}, "notes_on_the_results": {"notes": ["By their coarse meshes of k-points, the list's energies can be several meV off.", "The runs in the list of orders had another structure, spin state or filling of the orbitals than the ground state, so their energies don't measure the coupling of its spins.", "The crystal's relaxation began in space group P-31c with 18 atoms in the primitive cell, and didn't keep that symmetry.", "The magnetic order is undecided, since the lowest states are too close to rank with confidence. One of them has opposed spins and no net moment, and the values are for another.", "This is the lowest state found from 26 collinear starts. The list's distances and energies, per Cr or Np atom, are from rougher runs with fewer k-points, on one structure from earlier in the search, far from the final one. With the two compared states relaxed and with the full k-points, the best other state (spins opposed in none of the pairs at 3.09 Å and all at 5.00 Å) lies 0.4 meV per Cr or Np atom higher. The gap depends on the order: in r²SCAN and on the same k-points, another state, with opposed spins and no net moment, has a gap that is 0.23 eV wider. The list leaves out further states, from +41 up.", "Parallel spins gain 53 meV per Cr or Np atom by a distortion that changes the crystal's symmetry, to which an opposed order led, and the comparison allows for that. Much of that gain may come from another filling of the f orbitals, and not from the atoms' moves."]}}